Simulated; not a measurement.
{"formula": "Sc2Pd3Sn", "space_group": "P-3m1", "property": "plasma frequency and Fermi velocity", "method": {"name": "r²SCAN", "program": "The DFT code and BoltzTraP2 26.3.1", "known_error": "In our tests on 28 metals, its plasma frequencies missed the measured ones by 13% in the median and were mostly too high, most of all in the magnets Fe and FeSn, at 1.7 and 2.6 times the measured."}, "notes": ["BoltzTraP2 interpolated the bands from 303 irreducible k-points. The sums over the Fermi surface are at 300 K, without spin–orbit coupling. The plasma frequency is Drude's, unscreened. All electrons are taken to have one mean free path λ, which isn't calculated. Correlations that make electrons heavier are left out."], "values": {"plasma_frequency_eV": 3.09, "rms_fermi_velocity_1e5_m_per_s": 3.65, "resistivity_times_mean_free_path_1e-16_ohm_m2": 20.4, "lowest_plasma_frequency_eV": 3.06, "highest_plasma_frequency_eV": 3.11, "resistivity_times_mean_free_path_along_best_axis_1e-16_ohm_m2": 19.8, "resistivity_times_mean_free_path_along_worst_axis_1e-16_ohm_m2": 20.6}, "structure": {"cell": {"a": 4.621, "c": 11.443}, "sites": [["Sc", "1a", 0, 0, 0], ["Sc", "1b", 0, 0, 0.5], ["Sc", "2d", "1/3", "2/3", 0.1721], ["Pd", "2c", 0, 0, 0.2463], ["Pd", "2d", "1/3", "2/3", 0.4219], ["Pd", "2d", "1/3", "2/3", 0.9231], ["Sn", "2d", "1/3", "2/3", 0.6686]], "relaxed_in": "r²SCAN", "starting_structure": "a calculated one from the Alexandria database"}, "ground_state": {"method": "r²SCAN", "program": "dft", "energy_above_hull_meV_per_atom": 10, "magnetic_order": "none"}, "notes_on_the_results": {"notes": ["The plasma frequency is 3.11 eV in the ab plane and 3.06 along c, with a root mean square of 3.09. On their own k-mesh, these sums have 0.48 states per eV and atom at the Fermi level.", "The resistivity times λ is 20.6 × 10⁻¹⁶ Ω m² in the ab plane and 19.8 along c, with a harmonic mean of 20.4."]}, "run_times": {"this_property": ["r²SCAN single point with band energies (12 atoms, 243 k-points, bands at 50 k-points): 19 s on 4 vCPUs (AMD EPYC).", "r²SCAN single point with band energies, 4 runs (12 atoms, 243 k-points): from 13 s (bands at 119 k-points) to 26 s (bands at 320 k-points) on 16 vCPUs (AMD EPYC), summing to 79 s.", "BoltzTraP2, band interpolation and Boltzmann transport, 3 runs (12 atoms, 7 bands): from 2 s (50 irreducible k-points) to 4 s (119 irreducible k-points) on 4 vCPUs (AMD EPYC), summing to 9 s.", "Together these used 23 vCPU-minutes."]}}